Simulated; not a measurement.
{"step": "AlH(N(CH3)2)* → AlH* + N(CH3)2*", "face": "RhAl(110)", "about": "Part of a network of reactions for the thermal atomic layer deposition of RhAl on itself. The slab was cut from the crystal at rev-vdW-DF2's lattice (a = 2.990 Å), and is 6.4 Å thick, with its lowest 50% of atoms held and Al and Rh outermost. In rev-vdW-DF2 it had the lowest surface energy of 8 endings of 5 low-index faces that aren't polar, each in its smallest cell, at chemical potentials midway between those of the film's equilibria with its two neighbouring solids. In rev-vdW-DF2's tests of this slab with Cl, CO and an adatom, a finer k-mesh than the energies' moved an energy of adsorption by up to 0.04 eV (2.3%), a wider cell (where the site was the same) by 0.009 eV (0.5%), and more held layers by 0.06 eV (3.7%), where the percentages are of those energies' mean size.", "method": "Plane-wave PAW DFT in our DFT code. rev-vdW-DF2 made the structures and vibrations, from starts that learned potentials proposed, and r²SCAN+rVV10, optB88-vdW and RPBE are single points on those structures. optB88-vdW is close kin to rev-vdW-DF2, so their agreement shows little, and RPBE has no dispersion, so it binds large fragments too weakly. A star marks what is adsorbed. Each fragment is alone in its cell on a clean face, where a film that grows is crowded and rough. Energies are electronic, with no zero-point energy unless they say so. The slab is Al32Rh32, with its lowest 32 atoms held, in a cell of 1.01 nm² by 25 Å, with a dipole correction. Its k-mesh is 2×2 shifted for structures and 3×3 for energies, which are extrapolated from a Gaussian smearing of 0.2 eV. Each energy had a search for lower electronic states. rev-vdW-DF2's also tested for a magnet, and the other methods have spin only where it found one. Wavenumbers are with the slab held still, so by the reduced mass the stretch of a bond to one of its atoms is too low, by up to about half where that atom is much the lighter. Reactants and products are each at their lowest found, and apart, from runs that aren't among those timed here. Atoms count as bonded within 1.22 times the sum of their covalent radii plus 0.1 Å, and hollows of different stacking aren't told apart.", "search": "The learned potential PET-MAD began 18 scans and 40 guesses with the bonds half made, and refined the lowest, which it also tried at 24 other places. Another learned potential climbed from 32 copies of the lowest tops. DFT tried 1 of the lowest paths, and a lower one may exist. Moves between sites and conformers are taken to be faster than the step. One calculator jumped between all these structures, which is the likely cause of any warning on its trajectory's energy.", "known_errors": ["Against 15 barriers of small molecules on Ru, Rh, Ir and NiAl, derived from measurements (three are those of functionals that match molecular beams, one of them RPBE), the mean absolute error was 0.41 eV (46% of the mean size) in rev-vdW-DF2, 0.50 (55%) in r²SCAN+rVV10, 0.35 (39%) in optB88-vdW and 0.16 (18%) in RPBE. On average rev-vdW-DF2 put the 7 from the gas 0.56 eV (77%) too low, the 5 splittings on the surface 0.29 eV (31%) too low and the 3 recombinations 0.28 eV (22%) too high. In rev-vdW-DF2, 29 differences between them of over 0.2 eV (0.87 on average) were 58% off, and 86% had the right sign. So rev-vdW-DF2 missed our pass mark (0.2 eV and 25%, with differences under 50% off and 85% right in sign). RPBE met it. Trends between faces are barely tested. No measured case had a halogen, a precursor or a large ligand, or was on Mo or a silicide.", "In all 26 whole reactions that were checked against tabulated enthalpies (of metal halides, carbonyls and RuO₄), all four methods put the way from the gaseous precursor to the film too far uphill, by a mean 1.6 to 1.9 eV a molecule (47% to 57% of the mean size). Their spread doesn't show this error, and how it's shared among the steps is unknown.", "A random 162 steps were searched again on PET-MAD alone, about three times as hard and from another seed. In rev-vdW-DF2 its top was over 0.1 eV lower (about 14% of a typical barrier) in 24, and that much higher in 11. Only 10 of the lower ones were converged saddles that lead to the products, and those were at most 0.5 eV lower.", "As a test of the program alone, VASP made r²SCAN+rVV10 single points on the same structures for 1099 steps of smaller fragments without spin. Its barriers differed from our DFT code's by a mean 0.004 eV (0.6% of their mean size), and by at most 0.03."], "outcome": "The top is a saddle that was converged on DFT's forces, with a negative curvature along its mode. DFT relaxations from its two sides gave the structures before and after it. Those could stop at 0.05 eV/Å, so either may be a shelf and no true minimum.", "top_above_the_reactants_eV": {"rev-vdW-DF2": 0.94, "r²SCAN+rVV10": 1.03, "optB88-vdW": 0.9, "RPBE": 1.44, "range": "0.54 eV, 50% of their mean size (0.13 eV without RPBE)"}, "reaction_energy_eV": {"rev-vdW-DF2": 0.75, "r²SCAN+rVV10": 0.83, "optB88-vdW": 0.71, "RPBE": 1.23, "range": "0.52 eV, 59% of their mean size (0.12 eV without RPBE)", "signs": "agree"}, "rates": {"about": "By transition-state theory, at kT/h over the highest in free energy of the top and the two sides, with no tunnelling, diffusion or count of equivalent paths. Where two fragments meet, a constant is per site, and is to be multiplied by both coverages. The adsorbate's atoms vibrate harmonically on a rigid slab, with imaginary modes and those under 50 cm⁻¹ raised to that, which understates the entropy of what is loosely bound.", "°C": [200, 300, 400], "forward": {"rev-vdW-DF2_zero_point_change_to_the_top_eV": -0.02, "rev-vdW-DF2_prefactor_over_the_top_at_300_°C_per_s": "1.7e+11", "log10_rate_constant_per_s": {"rev-vdW-DF2": [1.4, 3.1, 4.3], "r²SCAN+rVV10": [0.5, 2.4, 3.7], "optB88-vdW": [1.9, 3.5, 4.7], "RPBE": [-3.9, -1.3, 0.6], "range": [5.8, 4.8, 4.1], "range_without_RPBE": [1.4, 1.1, 1.0]}}, "backward": {"rev-vdW-DF2_zero_point_change_to_the_top_eV": 0.0, "rev-vdW-DF2_prefactor_over_the_top_at_300_°C_per_s": "3.5e+12", "log10_rate_constant_per_s": {"rev-vdW-DF2": [10.4, 10.8, 11.1], "r²SCAN+rVV10": [10.4, 10.8, 11.1], "optB88-vdW": [10.6, 10.9, 11.2], "RPBE": [10.3, 10.7, 11.0], "range": [0.3, 0.2, 0.2], "range_without_RPBE": [0.2, 0.1, 0.1]}}}, "in_rev-vdW-DF2": {"apart": {"AlH(N(CH3)2)*": "Al to 2 Al and 2 Rh; H to 1 Rh", "AlH*": "Al to 2 Al and 2 Rh", "N(CH3)2*": "N to 1 Al and 1 Rh"}, "along_the_path": {"before": {"eV_against_the_top_on_the_structures_mesh": -0.67, "parting_Al1–N6_Å": 1.96, "bonded": "Al to 2 Al and 2 Rh; N to 1 Al"}, "top": {"eV_against_the_top_on_the_structures_mesh": 0.0, "parting_Al1–N6_Å": 2.65, "bonded": "Al to 2 Al and 2 Rh; N to 1 Al"}, "after": {"eV_against_the_top_on_the_structures_mesh": -0.11, "parting_Al1–N6_Å": 3.32, "bonded": "Al to 2 Al and 2 Rh; N to 1 Al and 1 Rh"}}, "at_the_top": {"bonds_to_the_slab_Å": {"Al1–Rh(s)": [2.46, 2.49], "Al1–Al(s)": [2.66, 3.02], "N6–Al(s)": [1.98]}, "own_bonds_Å": {"C2–N6": 1.47, "N6–C7": 1.47, "Al1–H11": 1.59}, "bader_charge_e": 0.4, "bader_charges_e": {"Al1": 1.77, "C2": 0.3, "N6": -1.29, "C7": 0.3}, "work_function_eV": {"clean": 5.05, "with_it": 4.53}, "d_band_centre_of_the_bonded_atoms_when_clean_eV": -1.61, "largest_move_of_a_slab_atom_Å": 0.11, "wavenumbers_cm-1": "143i 96 129 140 171 225 244 260 285 320 330 431 473 522 889 1005 1061 1093 1114 1184 1371 1380 1396 1420 1427 1446 1842 2767 2886 2892 2944 2950 2967", "structure_Å": "Al1 0.00 0.00 1.85; C2 2.98 -0.10 2.77; H3 4.05 -0.28 2.95; H4 2.87 0.91 2.35; H5 2.45 -0.11 3.74; N6 2.41 -1.12 1.87; C7 2.41 -2.40 2.61; H8 1.74 -2.34 3.49; H9 2.03 -3.23 1.97; H10 3.42 -2.67 2.95; H11 -0.02 0.01 3.45; Al(s) -1.94 1.36 -0.02; Al(s) 1.63 -1.10 0.06; Rh(s) -1.01 -1.09 -0.11; Rh(s) 0.66 1.33 -0.15"}}, "run_times": ["a search for a fragment's poses with the learned potential PET-MAD (75 atoms): 676 s on 16 vCPUs (Intel Xeon).", "a search for a step's saddles with the learned potential PET-MAD (75 atoms): 1,109 s on 16 vCPUs (Intel Xeon).", "rev-vdW-DF2 search for a saddle and its ends in our DFT code, with the learned potential PET-MAD choosing the steps (75 atoms): 313 s on 16 vCPUs (AMD EPYC).", "rev-vdW-DF2 relaxation of a slab in our DFT code (64 atoms): 21 s on 16 vCPUs (AMD EPYC).", "rev-vdW-DF2 single point on a slab in our DFT code, with a search for lower electronic states, 3 runs (64 to 75 atoms): 12 to 424 s each on 16 vCPUs (AMD EPYC, Intel Xeon).", "r²SCAN+rVV10 single point on a slab in our DFT code, with a search for lower electronic states, 2 runs (64 to 75 atoms): 72 to 383 s each on 16 vCPUs (AMD EPYC, Intel Xeon).", "optB88-vdW single point on a slab in our DFT code, with a search for lower electronic states, 2 runs (64 to 75 atoms): 21 to 113 s each on 16 vCPUs (AMD EPYC, Intel Xeon).", "RPBE single point on a slab in our DFT code, with a search for lower electronic states, 2 runs (64 to 75 atoms): 18 to 48 s each on 16 vCPUs (AMD EPYC).", "searches for saddles and their ends with a learned potential, and not DFT (75 atoms): 27 s on one shared H100.", "rev-vdW-DF2 force constants of an adsorbate by finite differences in our DFT code, 2 runs (75 atoms): 314 to 423 s each on 16 vCPUs (AMD EPYC)."]}